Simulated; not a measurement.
{"formula": "Rb2SrPa2O7", "space_group": "I4/mmm", "property": "orbital make-up of the electronic states", "method": {"name": "r²SCAN, with Löwdin's projections of the states", "program": "our DFT code", "known_error": "In our tests on 61 crystals, our DFT code and VASP agreed within 0.05 eV on a centre and 1 point on a share nine times in ten, but another choice of orbitals often changes a share by 10 to 60% of itself, and typically moves a centre by 0.1 eV, or by 0.3 for an early metal's d and 0.7 for a metal's p."}, "notes": ["Our DFT code projects the states on free atoms' orbitals, made orthogonal by Löwdin's method, and our own script averages over energy, so counts and shares are approximate.", "A shell's centre is the mean energy of the middle 80% of its filled states, over all its element's atoms, and its marks are the means around their 10% and 90% points. Its count includes its share of the bonds, so a formally empty shell has one too.", "What a shell has below the lowest energy that is counted, as in the 2s bands of N, O and F, is left out, so its count can be short.", "Energies are from the valence-band top, and states are counted down to −12 eV, or −17 for Rb 4p. A shell may have gaps between its marks, so its centre is a mean and needn't be a level. Weight in a distant band can pull a mark far out, and the centre too.", "In reality the 5f states of Pa are much changed by spin–orbit coupling and by correlation, which are left out, so their figures are only a rough guide.", "The shares of the highest filled and the lowest empty state are means over any states that are degenerate with them. Those within 0.3 eV can differ, since a flatter band nearby can outweigh that state.", "The rest of the states lies in shells that aren't named, such as most elements' outer s, or in no orbital, as between the atoms. Most metals' empty p shells aren't projected on, so their neighbours' counts and shares take in part of that weight.", "The empty d shell of Sr is projected on for the shares, and not for the counts.", "The d shells of Sr and Pa are wide enough to take in part of the neighbours' states, so their weight in the filled states can be too high.", "These states are calculated without spin–orbit coupling, which would split Rb 4p.", "The remaining notes are on the crystal's structure and ground state.", "Few compounds of Pa have been made, so a missing competing phase is likelier than usual.", "Where empty 5f levels set the gap, that in r²SCAN can be far narrower than a hybrid functional's, and we haven't tested it against measurement.", "With spin–orbit coupling a gap in r²SCAN is usually too narrow, so it needn't be nearer the real one than the gap without."], "structure": {"cell": {"a": 4.384, "c": 22.938}, "sites": [["Rb", "4e", 0, 0, 0.1941], ["Sr", "2a", 0, 0, 0], ["Pa", "4e", 0, 0, 0.4052], ["O", "2b", 0, 0, 0.5], ["O", "4e", 0, 0, 0.3168], ["O", "8g", 0, 0.5, 0.0813]], "relaxed_in": "r²SCAN", "starting_structure": "a calculated one from the Alexandria database"}, "values": {"filled_shells": {"Rb 4p": {"electrons_per_atom": 5.9, "centre_eV": -9.83, "lower_mark_eV": -10.0, "upper_mark_eV": -9.7}, "Pa 6d": {"electrons_per_atom": 1.7, "centre_eV": -3.0, "lower_mark_eV": -3.9, "upper_mark_eV": -1.8}, "Pa 5f": {"electrons_per_atom": 1.5, "centre_eV": -1.67, "lower_mark_eV": -2.9, "upper_mark_eV": -0.3}, "O 2p": {"electrons_per_atom": 4.8, "centre_eV": -1.89, "lower_mark_eV": -3.5, "upper_mark_eV": -0.5}}, "shares_within_0.3_eV_of_the_valence_band_top_percent": {"O 2p": 73, "Pa 5f": 15, "Sr 4d": 1, "Pa 6d": 1, "the rest": 11}, "shares_within_0.3_eV_of_the_conduction_band_bottom_percent": {"Pa 5f": 97, "Sr 4d": 1, "Pa 6d": 1, "the rest": 1}, "shares_of_the_highest_filled_state_percent": {"O 2p": 76, "Pa 5f": 11, "the rest": 12}, "shares_of_the_lowest_empty_state_percent": {"Pa 5f": 97, "Pa 6d": 1, "Sr 4d": 1, "the rest": 1}}, "ground_state": {"method": "r²SCAN", "program": "our DFT code", "energy_above_hull_meV_per_atom": 33, "magnetic_order": "none"}, "notes_on_the_results": {"notes": ["The highest energy at which Rb 4p holds most of the states is −9.70 eV, and the next band begins 5.55 eV above that."]}, "run_times": {"this_property": ["Our DFT code, r²SCAN single point with density of states, 2 runs (12 atoms, 6×6×6 k-mesh, 13×13×13 k-mesh for the density of states): 21 to 47 s each on 16 vCPUs (Intel Xeon).", "Of these, the runs added for the analysis of the shells (methods run: r²SCAN) used 13 vCPU-minutes.", "Of these, the runs added for the analysis of the band edges (methods run: r²SCAN) used 5.6 vCPU-minutes.", "A calculation may also rest on runs that weren't added for it."]}}